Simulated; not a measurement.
{"formula": "Fr2EuCl4", "space_group": "I4/mmm", "property": "refractive index and optical absorption", "method": {"name": "r²SCAN+rVV10 by independent particles, moved to HSE06's gap, without excitons, local fields, phonons or spin–orbit coupling", "program": "dft", "known_error": "In our test on PbTe, whose gap spin–orbit coupling nearly closes, this method falsely made it a solar cell of 28% efficiency."}, "notes": ["Spin–orbit coupling, which is left out, narrows the band gap by an estimated 0.30 eV, and may move the onsets by as much.", "The onsets share the error of HSE06's gap. In our tests on three rock-salt chalcogenides of divalent europium, HSE06's gap was 1 to 1.5 eV narrower than the measured one, and we have no test on its other compounds.", "The remaining notes are on the crystal's structure and ground state.", "Nearly all the compounds of Fr from which the hull is built are copies of like elements' compounds, so a missing competing phase is likelier than usual.", "r²SCAN can make the volume of a compound of divalent Eu 5% too small.", "r²SCAN puts europium's filled 4f states too high, so the real gap may be much wider than r²SCAN's.", "With spin–orbit coupling a gap in r²SCAN+rVV10 is usually too narrow, so it needn't be nearer the real one than the gap without.", "r²SCAN+rVV10 can choose the wrong magnetic order, or give one to a crystal that really has none."], "caution": "Some of these results are doubtful; see the notes after them.", "values": {"refractive_index_at_long_wavelengths": 1.63, "electronic_permittivity": 2.66, "refractive_index_at_589_nm": 1.66, "refractive_index_at_589_nm_by_polarisation": {"across c": 1.67, "along c": 1.65}, "birefringence_at_long_wavelengths": 0.01, "birefringence_at_589_nm": 0.021, "abbe_number": null, "onset_of_direct_absorption_at_1_per_μm_eV": 3.02, "onset_above_band_gap_eV": 0.41, "onset_of_direct_absorption_at_10_per_μm_eV": 3.83, "direct_absorption_at_589_nm_per_μm": 0, "efficiency_of_an_ideal_solar_cell_0.5_μm_thick_by_direct_absorption_percent": 4.2}, "structure": {"cell": {"a": 5.551, "c": 17.573}, "sites": [["Fr", "4e", 0, 0, 0.3578], ["Eu", "2a", 0, 0, 0], ["Cl", "4c", 0, 0.5, 0], ["Cl", "4e", 0, 0, 0.1612]], "relaxed_in": "r²SCAN+rVV10", "starting_structure": "a guess, made by putting other elements into another crystal's structure, with its cell estimated from like compounds, by learned potentials and a fit to DFT's volumes"}, "ground_state": {"method": "r²SCAN+rVV10", "program": "dft", "energy_above_hull_meV_per_atom": 17, "magnetic_order": "ferromagnetic", "kind_of_order_is_decided_in_this_method": false}, "notes_on_the_results": {"notes": ["Spin–orbit coupling takes much of r²SCAN+rVV10's gap, so this spectrum, which lacks it, may be far from the real one.", "Every transition is moved up by 1.94 eV, which makes the least direct gap 2.61 eV, as in HSE06. That is also its band gap.", "The transition across r²SCAN+rVV10's least direct gap, at Γ, is weak: its Kane energy 2|p|²/m is 0.02 eV, as a mean over polarisations (0.02 across c and 0.04 along c). That is summed over the 3 transitions within about 0.03 eV of the lowest. No transition at that point up to 3.0 eV higher has a mean Kane energy of 1 eV.", "Direct absorption that is under 1 per μm, but can still matter in a thick piece, begins at the least direct gap of 2.61 eV.", "Some polarisation reaches 1 per μm at 3.01 eV, and at 3.61 eV all of them do, a spread of 0.60 eV. By axis, it is first reached at 3.01 eV across c and 3.61 eV along c.", "Up to 10 eV, the mean ε₂, smoothed by 0.1 eV, has peaks of 0.84 at 3.9 eV and 0.24 at 5.5 eV.", "The mean index rises by 0.0322 from 656 to 486 nm, for an Abbe number of 20.5, which doesn't count, since the crystal absorbs at or near those wavelengths.", "Sunlight (AM1.5G) offers 5.0 mA/cm² above the band gap of 2.61 eV, of which a film 500 nm thick on a mirror, with no reflection at its front, absorbs 2.0. With only the radiative loss of a perfect absorber with that gap, a film's efficiency would be 4.2%. That is as uncertain as the absorption near the edge.", "The shift exceeds the gap that it corrects, so the strength of the absorption near the edge is uncertain. Where that absorption is strong, the index is uncertain too, even at long wavelengths. In a magnet one shift for all transitions is crude, and those within an ion's own shell, which colour many such crystals, are missing. r²SCAN+rVV10 misplaces the f levels of Eu, so the transitions from or to them are unreliable.", "The remaining notes are on the crystal's structure and ground state.", "The magnetic order is undecided, since the lowest states are too close to rank with confidence."]}, "run_times": {"this_property": ["HSE06 single point with band energies (7 atoms, 32 k-points, bands at 2 k-points, spin-polarised): 38 s on 16 vCPUs (Intel Xeon).", "r²SCAN+rVV10 single point with independent-particle optics, 2 runs (7 atoms, 200 k-points, spin-polarised): 1.8 min (1 k-point for the optics, 25 empty bands) and 19 min (58 empty bands, k·p interpolation between the k-points) on 4 vCPUs (Intel Xeon).", "Together these used 95 vCPU-minutes."]}}